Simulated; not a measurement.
{"formula": "SrMn(PO4)2", "space_group": "C2/m", "property": "lattice thermal conductivity", "of": {"temperature_K": 300}, "method": {"name": "harmonic phonons by finite displacements in r²SCAN+U", "program": "Our DFT code for the forces and phonopy 4.13 for the interpolation, with our own scripts for the force constants and sums", "known_error": "In our tests of r²SCAN, 11 of 136 crystals with a measured structure had an imaginary mode, and in 7 crystals whose lowest mode was at 20i to 73i cm⁻¹, VASP's lay within 9 cm⁻¹ of it."}, "notes": ["Its magnetic state has less symmetry than its space group, as has any distortion that comes with it, which can split modes, and where it makes two kinds of one named point, the softer is listed.", "Wavevectors q are in the reciprocal axes of the conventional cell.", "The remaining notes are on the crystal's structure and ground state.", "In our tests on oxides, the gap in r²SCAN with a U missed measured ones by 0.5 eV on average, and was about as often too wide as too narrow.", "r²SCAN+U can choose the wrong magnetic order, or give one to a crystal that really has none."], "caution": "Some of these results are doubtful; see the notes after them.", "structure": {"cell": {"a": 7.866, "b": 5.122, "c": 7.31, "beta": 94.16}, "sites": [["Sr", "2a", 0, 0, 0], ["Mn", "2c", 0, 0, 0.5], ["P", "4i", 0.3686, 0, 0.7062], ["O", "4i", 0.2338, 0, 0.5455], ["O", "4i", 0.3086, 0, 0.8976], ["O", "8j", 0.017, 0.2535, 0.3115]], "relaxed_in": "r²SCAN+U (U = 1.7 eV on Mn)", "starting_structure": "a calculated one from the Open Quantum Materials Database"}, "values": {"conductivity_W_per_m_K": null}, "ground_state": {"method": "r²SCAN+U", "program": "our DFT code", "energy_above_hull_meV_per_atom": 0, "magnetic_order": "antiferromagnetic"}, "notes_on_the_results": {"notes": ["No conductivity was calculated, since the Boltzmann equation needs every phonon to be real.", "There are imaginary modes at 2 of the 8 wavevectors that were calculated. The lowest calculated mode is 50i cm⁻¹ at q = (1, 0, 1/2). It has 64% of its kinetic energy on Sr and 35% on O, and moves the atoms mostly along b. Sr moves furthest. So the crystal would distort at 0 K, unless zero-point motion prevents it. Heat can make such a structure stable, which harmonic phonons can't show."]}, "run_times": {"this_property": ["Our DFT code, r²SCAN+U single point, 178 runs (spin-polarised): from 14 s (24 atoms, 96 k-points) to 49 s (48 atoms, 48 k-points) on 16 vCPUs, summing to 1.7 h.", "Our DFT code, PBEsol+U single point, 2 runs (24 atoms, spin-polarised): 9 s (45 k-points) and 17 s (160 k-points) on 16 vCPUs (AMD EPYC).", "Our DFT code, PBEsol+U relaxation (24 atoms, 45 k-points, spin-polarised, 6 steps): 15 s on 16 vCPUs (AMD EPYC).", "Our DFT code, PBEsol+U single point with band energies, 3 runs (24 atoms, 160 k-points, spin-polarised): from 22 s (bands at 30 k-points) to 38 s (bands at 169 k-points) on 16 vCPUs (AMD EPYC), summing to 91 s.", "Our DFT code, PBEsol+U DFPT permittivity and Born charges with their ground state (24 atoms, 54 k-points, further k-points of its own for the field's response, spin-polarised): 49 s on 16 vCPUs (AMD EPYC).", "phonopy, phonon spectrum and thermal properties from given force constants (12 atoms): 9 s on 4 vCPUs (AMD EPYC).", "phonopy, phonon density of states from given force constants (12 atoms): 5 s on 4 vCPUs (AMD EPYC).", "Together these used 28 vCPU-hours."]}}